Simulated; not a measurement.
{"formula": "KTl3Mn2Cl9", "space_group": "P-3m1", "property": "magnetocrystalline anisotropy and orbital moments", "method": {"name": "r²SCAN with spin–orbit coupling, by second variation with a local stand-in for r²SCAN's exchange–correlation kernel in the spins' response", "program": "dft", "known_error": "On 20 ferromagnetic metals in our tests, given their measured structures and orders, it had the measured easy direction for 15 and the anisotropy constant within a factor of two for 10, but another order can reverse its sign."}, "notes": ["These values belong to the calculated collinear order, which may well not be the real one, and another order would have others.", "The finest k-mesh has 864 points, with 228 empty bands and a smearing of 0.1 eV.", "The remaining notes are on the crystal's structure and ground state.", "r²SCAN+U+rVV10 can choose the wrong magnetic order, or give one to a crystal that really has none."], "caution": "The crystal's structure or ground state is in some doubt; see the notes after the results.", "values": {"anisotropy_constant_MJ_per_m3": null}, "structure": {"cell": {"a": 6.98, "c": 10.045}, "sites": [["K", "1a", 0, 0, 0], ["Tl", "1b", 0, 0, 0.5], ["Tl", "2d", "1/3", "2/3", 0.2424], ["Mn", "2d", "1/3", "2/3", 0.655], ["Cl", "3f", 0.5, 0, 0.5], ["Cl", "6i", 0.1668, 0.8332, 0.7779]], "relaxed_in": "r²SCAN+U+rVV10 (U = 1.7 eV on Mn)", "starting_structure": "a calculated one from the Alexandria database"}, "ground_state": {"method": "r²SCAN+U+rVV10", "program": "dft", "energy_above_hull_meV_per_atom": 79, "magnetic_order": "ferromagnetic", "kind_of_order_is_decided_in_this_method": false}, "notes_on_the_results": {"notes": ["None of the figures below is given as a value, since it is an oxide or a halide that comes out as a metal, which is often false and then spoils the anisotropy.", "Spin–orbit coupling is added to the collinear state by second variation. In r²SCAN the spin moments within atomic spheres are Mn 4.03 μB. This calculation leaves out the U, so its moments and gap differ from the ground state's. The net spin moment gives μ₀M = 0.25 T.", "The easy axis comes out as c. Spins at right angles to it, along a, cost 0.0112 meV per magnetic atom more, so K = 0.0084 MJ/m³, to within about 0.0002 from the k-points and their smearing.", "Orbital moments within atomic spheres, in second variation, with the spins along c and then along a, and positive where parallel to the atom's spin: Mn −0.001 and −0.002 μB.", "The remaining notes are on the crystal's structure and ground state.", "The magnetic order is undecided, since the lowest states are too close to rank with confidence.", "The ground state's Fermi level lies about 0.2 eV below a gap of about 2.9 eV, with 1 hole between them for every 15 atoms.", "The crystal comes out as a metal with its U, which suits insulators: a U favours moments, and an order of charges or orbitals that would open a gap can be missed."]}, "run_times": {"this_property": ["r²SCAN single point with force-theorem magnetic anisotropy, 2 runs (15 atoms, 108 k-points, spin-polarised): 74 s and 3.5 min (864-point k-mesh for the non-self-consistent bands) on 16 vCPUs (Intel Xeon).", "pymatgen, Ewald sums of magnetic dipoles: 1 s on 4 vCPUs (Intel Xeon).", "Together these used 76 vCPU-minutes."]}}